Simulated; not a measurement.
{"step": "AlI* → Al* + I*", "face": "θ-CuAl₂(001)", "about": "Part of a network of reactions for the thermal atomic layer deposition of CuAl2 on itself. The slab was cut from the crystal at rev-vdW-DF2's lattice (a = 6.044, c = 4.870 Å), and is 7.1 Å thick, with its lowest 55% of atoms held and Al outermost. In rev-vdW-DF2 it had the lowest surface energy of 29 endings of 9 low-index faces that aren't polar, each in its smallest cell, at chemical potentials midway between those of the film's equilibria with its two neighbouring solids. In rev-vdW-DF2's tests of this slab with Cl, CO and an adatom, a finer k-mesh than the energies' moved an energy of adsorption by up to 0.07 eV (5.8%), a wider cell (where the site was the same) by 0.02 eV (1.8%), and more held layers by 0.10 eV (8.0%), where the percentages are of those energies' mean size. The film is taken to be this form of the crystal, though it may grow in another, or be amorphous.", "method": "Plane-wave PAW DFT in our DFT code. rev-vdW-DF2 made the structures and vibrations, from starts that learned potentials proposed, and r²SCAN+rVV10, optB88-vdW and RPBE are single points on those structures. optB88-vdW is close kin to rev-vdW-DF2, so their agreement shows little, and RPBE has no dispersion, so it binds large fragments too weakly. A star marks what is adsorbed. Each fragment is alone in its cell on a clean face, where a film that grows is crowded and rough. Energies are electronic, with no zero-point energy unless they say so. The slab is Al64Cu24, with its lowest 48 atoms held, in a cell of 1.46 nm² by 22.5 Å, with a dipole correction. Its k-mesh is 3×3 for structures and 3×3 for energies, which are extrapolated from a Gaussian smearing of 0.2 eV. Each energy had a search for lower electronic states. rev-vdW-DF2's also tested for a magnet, and the other methods have spin only where it found one. Wavenumbers are with the slab held still, so by the reduced mass the stretch of a bond to one of its atoms is too low, by up to about half where that atom is much the lighter. Reactants and products are each at their lowest found, and apart, from runs that aren't among those timed here. Free molecules and solids were relaxed in rev-vdW-DF2 too, in cells and meshes of their own, and each method has one cutoff for them and the slab. Atoms count as bonded within 1.22 times the sum of their covalent radii plus 0.1 Å, and hollows of different stacking aren't told apart.", "search": "The learned potential PET-MAD began 18 scans and 40 guesses with the bonds half made, and refined the lowest, which it also tried at 24 other places. Another learned potential climbed from 32 copies of the lowest tops. DFT tried 3 of the lowest paths, and a lower one may exist. Moves between sites and conformers are taken to be faster than the step. One calculator jumped between all these structures, which is the likely cause of any warning on its trajectory's energy.", "known_errors": ["Against 15 barriers of small molecules on Ru, Rh, Ir and NiAl, derived from measurements (three are those of functionals that match molecular beams, one of them RPBE), the mean absolute error was 0.41 eV (46% of the mean size) in rev-vdW-DF2, 0.50 (55%) in r²SCAN+rVV10, 0.35 (39%) in optB88-vdW and 0.16 (18%) in RPBE. On average rev-vdW-DF2 put the 7 from the gas 0.56 eV (77%) too low, the 5 splittings on the surface 0.29 eV (31%) too low and the 3 recombinations 0.28 eV (22%) too high. In rev-vdW-DF2, 29 differences between them of over 0.2 eV (0.87 on average) were 58% off, and 86% had the right sign. So rev-vdW-DF2 missed our pass mark (0.2 eV and 25%, with differences under 50% off and 85% right in sign). RPBE met it. Trends between faces are barely tested. No measured case had a halogen, a precursor or a large ligand, or was on Mo or a silicide.", "In all 26 whole reactions that were checked against tabulated enthalpies (of metal halides, carbonyls and RuO₄), all four methods put the way from the gaseous precursor to the film too far uphill, by a mean 1.6 to 1.9 eV a molecule (47% to 57% of the mean size). Their spread doesn't show this error, and how it's shared among the steps is unknown.", "A random 162 steps were searched again on PET-MAD alone, about three times as hard and from another seed. In rev-vdW-DF2 its top was over 0.1 eV lower (about 14% of a typical barrier) in 24, and that much higher in 11. Only 10 of the lower ones were converged saddles that lead to the products, and those were at most 0.5 eV lower.", "As a test of the program alone, VASP made r²SCAN+rVV10 single points on the same structures for 1099 steps of smaller fragments without spin. Its barriers differed from our DFT code's by a mean 0.004 eV (0.6% of their mean size), and by at most 0.03."], "outcome": "The top is a saddle that was converged on DFT's forces, with a negative curvature along its mode. DFT relaxations from its two sides gave the structures before and after it. Those could stop at 0.05 eV/Å, so either may be a shelf and no true minimum.", "top_above_the_reactants_eV": {"rev-vdW-DF2": 0.07, "r²SCAN+rVV10": 0.15, "optB88-vdW": 0.05, "RPBE": 0.09, "range": "0.10 eV, of values near zero (0.10 eV without RPBE)"}, "top_above_the_free_molecule_eV": {"rev-vdW-DF2": -1.85, "r²SCAN+rVV10": -2.07, "optB88-vdW": -1.81, "RPBE": -1.42, "range": "0.65 eV, 36% of their mean size (0.26 eV without RPBE)", "signs": "agree"}, "reaction_energy_eV": {"rev-vdW-DF2": -0.23, "r²SCAN+rVV10": -0.36, "optB88-vdW": -0.2, "RPBE": -0.2, "range": "0.16 eV, 65% of their mean size (0.16 eV without RPBE)", "signs": "agree"}, "rates": {"about": "By transition-state theory, at kT/h over the highest in free energy of the top and the two sides, with no tunnelling, diffusion or count of equivalent paths. Where two fragments meet, a constant is per site, and is to be multiplied by both coverages. The adsorbate's atoms vibrate harmonically on a rigid slab, with imaginary modes and those under 50 cm⁻¹ raised to that, which understates the entropy of what is loosely bound.", "°C": [200, 300, 400], "forward": {"rev-vdW-DF2_zero_point_change_to_the_top_eV": 0.0, "rev-vdW-DF2_prefactor_over_the_top_at_300_°C_per_s": "1.3e+12", "log10_rate_constant_per_s": {"rev-vdW-DF2": [11.4, 11.5, 11.6], "r²SCAN+rVV10": [10.5, 10.8, 11.0], "optB88-vdW": [11.6, 11.7, 11.7], "RPBE": [11.2, 11.4, 11.5], "range": [1.1, 0.9, 0.7], "range_without_RPBE": [1.1, 0.9, 0.7]}}, "backward": {"rev-vdW-DF2_zero_point_change_to_the_top_eV": 0.0, "rev-vdW-DF2_prefactor_over_the_top_at_300_°C_per_s": "1.6e+12", "log10_rate_constant_per_s": {"rev-vdW-DF2": [9.1, 9.6, 10.0], "r²SCAN+rVV10": [6.8, 7.7, 8.4], "optB88-vdW": [9.5, 10.0, 10.3], "RPBE": [9.2, 9.7, 10.1], "range": [2.7, 2.3, 1.9], "range_without_RPBE": [2.7, 2.3, 1.9]}}, "from_the_gas": {"about": "Of an ideal gas that is trapped at every collision, and then either leaves or takes this step, on 15 sites a nm².", "collisions_per_site_and_s_at_10_Pa": [6500.0, 5900.0, 5500.0], "log10_chance_per_collision": {"rev-vdW-DF2": [0.0, 0.0, 0.0], "r²SCAN+rVV10": [0.0, 0.0, 0.0], "optB88-vdW": [0.0, 0.0, 0.0], "RPBE": [0.0, 0.0, 0.0], "range": [0.0, 0.0, 0.0], "range_without_RPBE": [0.0, 0.0, 0.0]}}}, "in_rev-vdW-DF2": {"apart": {"AlI*": "Al to 4 Al and 1 Cu; I to 1 Al", "Al*": "Al to 4 Al and 1 Cu", "I*": "I to 2 Al"}, "along_the_path": {"before": {"eV_against_the_top_on_the_structures_mesh": -0.09, "parting_Al1–I2_Å": 2.8, "bonded": "Al to 4 Al and 1 Cu; I to 1 Al"}, "top": {"eV_against_the_top_on_the_structures_mesh": 0.0, "parting_Al1–I2_Å": 3.58, "bonded": "Al to 4 Al and 1 Cu; I to 1 Al"}, "after": {"eV_against_the_top_on_the_structures_mesh": -0.26, "parting_Al1–I2_Å": 4.93, "bonded": "Al to 4 Al and 1 Cu; I to 1 Al"}}, "at_the_top": {"bonds_to_the_slab_Å": {"Al1–Cu(s)": [2.68], "Al1–Al(s)": [2.68, 2.68, 2.7, 2.87], "I2–Al(s)": [2.7]}, "bader_charge_e": -0.49, "bader_charges_e": {"Al1": 0.18, "I2": -0.67}, "work_function_eV": {"clean": 4.06, "with_it": 4.48}, "d_band_centre_of_the_bonded_atoms_when_clean_eV": -3.8, "largest_move_of_a_slab_atom_Å": 0.42, "wavenumbers_cm-1": "22i 26 100 170 185 190", "structure_Å": "Al1 0.00 0.00 1.68; I2 -1.92 -2.81 2.79; Cu(s) -0.05 -0.22 -1.00; Al(s) 1.00 1.92 0.09; Al(s) 1.88 -1.32 0.29; Al(s) -2.12 0.79 0.21; Al(s) -1.07 -2.27 0.28"}}, "notes": ["No barrier was sought between the gas and its adsorbed state."], "run_times": ["a search for a fragment's poses with the learned potential PET-MAD (90 atoms): 160 s on 16 vCPUs (AMD EPYC).", "a search for a step's saddles with the learned potential PET-MAD (90 atoms): 473 s on 16 vCPUs (AMD EPYC).", "rev-vdW-DF2 search for a saddle and its ends in our DFT code, with the learned potential PET-MAD choosing the steps (90 atoms): 936 s on 16 vCPUs (AMD EPYC).", "rev-vdW-DF2 relaxation of a slab in our DFT code (88 atoms): 45 s on 16 vCPUs (AMD EPYC).", "rev-vdW-DF2 single point on a slab in our DFT code, with a search for lower electronic states, 3 runs (88 to 90 atoms): 23 to 236 s each on 16 vCPUs (AMD EPYC).", "r²SCAN+rVV10 single point on a slab in our DFT code, with a search for lower electronic states, 2 runs (88 to 90 atoms): 96 to 208 s each on 16 vCPUs (AMD EPYC).", "optB88-vdW single point on a slab in our DFT code, with a search for lower electronic states, 2 runs (88 to 90 atoms): 29 to 43 s each on 16 vCPUs (AMD EPYC).", "RPBE single point on a slab in our DFT code, with a search for lower electronic states, 2 runs (88 to 90 atoms): 28 to 37 s each on 16 vCPUs (AMD EPYC).", "searches for saddles and their ends with a learned potential, and not DFT (90 atoms): 6 s on one shared H100.", "rev-vdW-DF2 force constants of an adsorbate by finite differences in our DFT code (90 atoms): 281 s on 16 vCPUs (AMD EPYC)."]}